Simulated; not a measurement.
{"title": "Diffusion of Rh through Ru₂Al₃, by Ru vacancies", "series": ["Guests in Ru₂Al₃, on the Ru site", "Rh in intermetallic compounds, on a host atom's site"], "method": "Plane-wave PAW DFT in our DFT code, in a neutral periodic cell of the ideal crystal, of fixed size, at 0 K, with no zero-point energy or spin–orbit coupling. The learned potential PET-MAD-S 1.6 proposed starting structures, and gives none of the values. r²SCAN relaxed them with quicker settings: a 2×2×2 k-mesh, a smearing of 0.2 eV, coarser grids, larger cores for a host's late metals, and plane waves that fade out around 390 eV. r²SCAN's energies are single points at those structures, on a 5×5×5 mesh (interpolated from a coarser one) with that cutoff at 450 eV and a search for lower electronic and magnetic states, and are extrapolated from a smearing of 0.1 eV to none. PBEsol, RPBE and optB86b-vdW gave single points on the coarse mesh, with spin only where r²SCAN has moments and with those structures stretched to each one's own lattice, and take r²SCAN's correction for the mesh.", "search": "The potential found 17 forms and tried 67 paths between them. r²SCAN then made 13 relaxations, screened the saddles that could matter by single points, and made 8 climbing-image elastic bands, from bent starts. No saddle's vibrations were calculated. The search allows one vacancy, within 5.5 Å of the guest, and at most one host atom on a wrong site, so it leaves out clusters of vacancies. This is diffusion through the perfect lattice, while in a real film grain boundaries are often much faster.", "definitions": "The migration barrier is the highest saddle of the lowest path found on which the guest can travel without end, over the defect's lowest form. The pair has to travel as a whole, so the vacancy must also get round the guest, or leave it and come back. A binding energy is positive where the two attract. The activation energies are the highest saddle over the lone guest on its site, with and without the cost of making the vacancy, and hold at low temperature while few guests are paired. But where a vacancy costs less than the binding energy, most guests on these sites are paired in equilibrium, so the one with equilibrium vacancies counts from the pair, and equals the migration barrier. Clusters aren't allowed for. A guest that prefers another sort of site has to pay that difference too. A removed host atom goes to a reservoir at either of two limits. Each is where the host meets that pure element (hexagonal close-packed Ru; face-centred cubic Al) or, if that comes first, where the other element's vacancies cost nothing. Each method has its own limits, which are named as in r²SCAN. These are outer bounds, which ignore antisites, the host's other compounds and any that the guest would form. A relaxation volume is by how much the defect would swell the crystal at a fixed shape (which the bulk modulus also assumes), and directions are on the conventional cell's three axes.", "known_errors": "Against measurements, the main method's activation energies with equilibrium vacancies, taken at a pure element's chemical potential or midway between the two and not at these records' narrower limits, were 51% off on average (2.25 eV, and at worst 101% too high, for Mo in MoSi₂) for 10 cases in TiC, ZrC, NbC, NiAl, MoSi₂, TiSi₂, CoSi₂ and TiN, and 9 were too high. That misses our mark for the values. The other functionals erred alike. The cell's size and the search's limits explain a part. The rest, which wasn't tested, is probably that real samples are off stoichiometry, and diffuse by clusters of defects or along boundaries. So diffusion in a real film may be many decades faster. The barrier wasn't checked apart from the other terms. In tests, a final mesh 1.6 times as dense moved 9 barriers by 0.01 eV on average (0.4% of their size, and 0.03 eV at most), and 21 vacancies' formation energies by 0.03 eV on average (1.4% of their size, and 0.13 eV at most). Cells of twice the size moved 14 barriers by 0.09 eV on average (3.0% of their size, and 0.39 eV at most), and 12 vacancies' formation energies by 0.07 eV on average (2.3% of their size, and 0.29 eV at most). VASP in our DFT code's place moved 7 barriers by 0.01 eV on average (0.3% of their size, and 0.02 eV at most), and 4 vacancies' formation energies by 0.01 eV on average (0.3% of their size, and 0.02 eV at most). The search can miss a lower path or form. Of 53 routes that a test searched again, twice as hard and with other potentials, 4 ended with a saddle or a resting form over 0.1 eV lower, and 2 with one that much higher, by up to 23% of the barrier. Binding energies are less sure in proportion. The denser mesh moved 7 of them by 0.03 eV on average (9% of their size, and 0.06 eV at most), and the larger cells moved 10 by 0.04 eV (10%, and 0.14 eV at most).", "doubts": ["Some of these results are doubtful; see the notes after them."], "host": {"name": "Ru₂Al₃", "structure": "Os₂Al₃ type", "space_group": "I4/mmm (139)", "r²SCAN lattice constants, Å": [3.077, 3.077, 14.287], "r²SCAN bulk modulus, GPa": 194, "supercell": "125 sites, at least 13.01 Å from their images", "formation energy, eV per atom": {"r²SCAN": -0.77, "PBEsol": -0.67, "RPBE": -0.67, "optB86b-vdW": -0.67}, "r²SCAN mean Bader charges, e": {"Ru": -2.96, "Al": 1.98}, "r²SCAN chemical potentials, in eV from the pure elements'": {"Ru-rich": {"Ru": 0.0, "Al": -1.28}, "Al-rich": {"Ru": -1.91, "Al": 0.0}}}, "values": {"migration barrier, eV": {"r²SCAN": 3.25, "PBEsol": 3.22, "RPBE": 2.99, "optB86b-vdW": 3.11}, "vacancy's formation energy, eV": {"against pure Ru": {"r²SCAN": 2.63, "PBEsol": 2.42, "RPBE": 2.33, "optB86b-vdW": 2.38}, "Ru-rich": {"r²SCAN": 2.63, "PBEsol": 2.42, "RPBE": 2.33, "optB86b-vdW": 2.38}, "Al-rich": {"r²SCAN": 0.71, "PBEsol": 0.74, "RPBE": 0.64, "optB86b-vdW": 0.71}}, "activation energy with equilibrium vacancies, eV": {"Ru-rich": {"r²SCAN": 5.8, "PBEsol": 5.57, "RPBE": 5.25, "optB86b-vdW": 5.41}, "Al-rich": {"r²SCAN": 3.89, "PBEsol": 3.89, "RPBE": 3.57, "optB86b-vdW": 3.74}}, "binding energy of the lowest pair, eV": {"r²SCAN": 0.07, "PBEsol": 0.07, "RPBE": 0.07, "optB86b-vdW": 0.07}, "activation energy at a fixed concentration of vacancies, eV": {"r²SCAN": 3.17, "PBEsol": 3.15, "RPBE": 2.93, "optB86b-vdW": 3.03}, "r²SCAN binding energy of a pair 5.3 Å apart, partly with the quicker settings, eV": -0.01, "the path's highest hop that moves the guest": {"in which": "the guest moves 3.08 Å", "its top over the lowest pair, eV": {"r²SCAN": 3.02, "PBEsol": 3.01, "RPBE": 2.74, "optB86b-vdW": 2.87}}, "directions": "That barrier is for travel within the (0 0 1) plane or any equivalent. A vacancy that goes further than 5.5 Å from the guest wasn't tried, and might open more directions at that barrier.", "migration barrier in all three dimensions (an upper bound), eV": {"r²SCAN": 6.79, "PBEsol": 6.72, "RPBE": 6.24, "optB86b-vdW": 6.45}, "agreement": "r²SCAN, PBEsol, RPBE and optB86b-vdW put the migration barrier from 2.99 to 3.25 eV, a spread of 8% of r²SCAN's value."}, "rates": {"about": "Each is log₁₀ of a rate in s⁻¹, as ν exp(−E/kT) with that functional's energy. ν is 3.9 THz, the frequency in a sine-shaped well of the limiting hop's r²SCAN height, length and mass. That leaves out the entropy and the number of equivalent hops, which can add two or more decades, and an error of 0.1 eV is 0.75 decades at 400 °C.", "one pair's passages over the highest saddle": {"100 °C": {"r²SCAN": -31.3, "PBEsol": -30.9, "RPBE": -27.8, "optB86b-vdW": -29.3}, "400 °C": {"r²SCAN": -11.7, "PBEsol": -11.5, "RPBE": -9.8, "optB86b-vdW": -10.7}, "800 °C": {"r²SCAN": -2.7, "PBEsol": -2.5, "RPBE": -1.5, "optB86b-vdW": -2.0}}}, "the lowest form, in r²SCAN": {"form": "The guest is on a site of Ru, 0.01 Å from its centre. Empty site: Ru (3.1 Å from the guest).", "guest's nearest atoms' distances, Å": {"Al": [2.5, 2.5, 2.53, 2.53, 2.68, 2.68, 2.68, 2.68, 2.91], "Ru": [2.99, 3.03, 3.03, 3.07]}, "guest's Bader charge, e": -2.89, "guest's Bader volume, Å³": 26.5, "guest's moment, μB": 0.0, "relaxation volume, Å³": -1.6, "atoms around the guest (x y z from it, Å)": "Al 1.63 -1.46 1.21; Al 1.63 1.46 1.21; Al -1.54 1.53 1.29; Al -1.54 -1.53 1.29; Al -1.56 -1.57 -1.52; Al -1.56 1.57 -1.52; Al 1.52 1.58 -1.55; Al 1.52 -1.58 -1.55; Al 0.05 0.00 2.91; Ru 0.01 0.00 -2.99; Ru 0.03 -3.03 0.02; Ru 0.03 3.03 0.02; Ru -3.07 0.00 0.00"}, "the highest saddle, in r²SCAN": {"on a hop in which": "an atom of Ru moves 3.05 Å", "that atom's nearest atoms' distances, Å": {"Al": [2.33, 2.33, 2.43, 2.43]}, "guest's nearest atoms' distances, Å": {"Al": [2.51, 2.52, 2.53, 2.55, 2.56, 2.66, 2.68, 2.69, 2.84], "Ru": [3.02, 3.04, 3.04, 3.09, 3.1]}, "guest's Bader charge, e": -2.74, "guest's Bader volume, Å³": 24.5, "guest's moment, μB": 0.0, "relaxation volume, Å³": 3.4, "atoms around the guest (x y z from it, Å)": "Al 1.57 1.37 -1.41; Al -1.52 1.59 1.23; Al 1.57 -1.54 1.25; Al 1.57 1.55 1.27; Al -1.58 -1.57 1.26; Al -1.53 -1.52 -1.56; Al -1.52 1.58 -1.55; Al 1.57 -1.55 -1.53; Al -0.01 0.00 2.84; Ru -3.02 0.04 -0.04; Ru 0.00 -3.04 -0.02; Ru 0.05 0.05 -3.04; Ru 0.06 3.09 -0.08; Ru 3.10 0.00 0.00"}, "path": {"about": "Energies here are r²SCAN's with the quicker settings, over form A, which is the lowest with the final ones. These hops can be repeated without end, and each round advances the guest by 2.18 Å along [1 -1 0] on average.", "forms": {"A": {"energy, eV": 0.0, "form": "The guest is on a site of Ru, 0.01 Å from its centre. Empty site: Ru (3.1 Å from the guest)."}, "B": {"energy, eV": 0.15, "form": "The guest is on a site of Ru, 0.01 Å from its centre. Empty site: Ru (4.3 Å from the guest)."}, "C": {"energy, eV": 0.09, "form": "The guest is on a site of Ru, 0.03 Å from its centre. Empty site: Ru (5.3 Å from the guest)."}}, "hops": [{"from": "A", "to": "B", "in which": "an atom of Ru moves 3.0 Å", "top, eV": 2.21}, {"from": "B", "to": "C", "in which": "an atom of Ru moves 3.05 Å", "top, eV": 3.11}, {"from": "C", "to": "B", "in which": "an atom of Ru moves 3.05 Å", "top, eV": 3.11}, {"from": "B", "to": "A", "in which": "an atom of Ru moves 3.0 Å", "top, eV": 2.21}, {"from": "A", "to": "A", "in which": "the guest moves 3.08 Å", "top, eV": 2.92}]}, "notes_on_the_results": {"doubts": ["A host atom's hop limits the path, and atoms can take wrong sites well under its top. Cycles with two host atoms on wrong sites weren't tried, so the barrier is an upper bound."]}, "run_times": ["r²SCAN relaxation of the perfect supercell, in our DFT code (125 atoms): 48 s on 16 vCPUs (AMD EPYC).", "r²SCAN single points at the full cutoff, on the fine mesh with a search for lower electronic states, and on the coarse mesh, in our DFT code, 10 runs (124 to 125 atoms): 29 to 48 s each on one H100.", "single points in PBEsol, RPBE, optB86b-vdW, in our DFT code, 4 runs (124 to 125 atoms): 10 to 37 s each on one H100.", "relaxations of a reference crystal or molecule in each functional, in our DFT code, 8 runs (1 to 5 atoms): 5 to 53 s each on 8 vCPUs (AMD EPYC).", "a search for forms and paths with the learned potential PET-MAD-S 1.6, which only proposes structures (124 atoms): 1,859 s on 8 vCPUs (AMD EPYC).", "a stretch of the search for the lowest path, which is many r²SCAN relaxations and elastic bands, in our DFT code (124 atoms): 138 s on one H100.", "a search for single sites' forms with the learned potential PET-MAD-S 1.6, which only proposes structures, 2 runs (124 to 125 atoms): 121 to 248 s each on 4 vCPUs (AMD EPYC, Intel Xeon).", "r²SCAN relaxations of one site, in our DFT code, 2 runs (124 to 125 atoms): 99 to 128 s each on 8 vCPUs (AMD EPYC, AMD EPYC 9755)."]}